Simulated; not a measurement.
{"formula": "GdTbO2Se", "space_group": "P3m1", "property": "band gap", "method": {"name": "HSE06, without phonons or spin–orbit coupling", "program": "our DFT code", "known_error": "In our tests on six semiconductors with 4f electrons in the core, HSE06's gap was narrower than the measured one, mostly an edge of absorption, by 0.35 eV on average and by up to 0.6."}, "notes": ["Whether the gap is direct is judged in the zone of the magnetic cell, which is 4 times as large as the crystal's primitive cell and folds its bands.", "Real 4f levels can lie within the gap, and absorb light below it.", "HSE06 with spin–orbit coupling isn't set up here for magnets.", "The remaining notes are on the crystal's structure and ground state.", "Tb is calculated as trivalent, with its 4f electrons held in the core, so their moment and levels are left out. Its PAW file is pslibrary's, regenerated with an added f projector that was set by agreement with VASP.", "r²SCAN can choose the wrong magnetic order, or give one to a crystal that really has none."], "values": {"band_gap_eV": 3.16, "gap_type": "indirect", "least_direct_gap_eV": 3.37, "band_gap_with_spin_orbit_eV": null}, "structure": {"cell": {"a": 3.87, "c": 6.849}, "sites": [["Gd", "1a", 0, 0, 0], ["Tb", "1b", "1/3", "2/3", 0.4194], ["O", "1a", 0, 0, 0.3371], ["O", "1b", "1/3", "2/3", 0.0868], ["Se", "1c", "2/3", "1/3", 0.7082]], "relaxed_in": "r²SCAN", "starting_structure": "a calculated one from the Open Quantum Materials Database"}, "ground_state": {"method": "r²SCAN", "program": "our DFT code", "energy_above_hull_meV_per_atom": 1, "band_gap_eV": 2.53, "magnetic_order_without_the_4f_moments_of_Tb": "antiferromagnetic"}, "notes_on_the_results": {"notes": ["The remaining notes are on the crystal's structure and ground state.", "Tb's filled 4f level can really lie above the anions' bands, and narrow the gap greatly. Tb₂O₃'s measured optical gap is 3.8 eV (quoted by Gillen et al., arXiv:1208.0503), while in our test HSE06 gave 5.1 with Tb's 4f shell frozen."]}, "run_times": {"this_property": ["Our DFT code, HSE06 single point with band energies (20 atoms, 3×3×3 k-mesh, bands at 5 k-points, spin-polarised): 11 min on 16 vCPUs (Intel Xeon)."]}}